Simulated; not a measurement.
{"formula": "Ti2RhGe2", "space_group": "P4/mbm", "property": "electric field gradients and quadrupole couplings", "method": {"name": "r²SCAN", "program": "dft", "known_error": "In our tests on 74 crystals, 83 quadrupole couplings of various elements lay typically 10% from the measured ones, and within 25% four times in five, though small ones can be far off."}, "notes": ["The gradients are for atoms at rest. Vzz is the tensor's principal value of largest size. A coupling is the size of eQVzz/h, for the isotope's tabulated quadrupole moment Q (Stone, IAEA, INDC(NDS)-0833, 2021)."], "caution": "Some of these results are doubtful; see the notes after them.", "values": {"sites": {"Ti": {"Vzz_1e21_V_per_m2": -2.79, "asymmetry": 0.56, "Vzz_axis": "at right angles to c (towards a neighbouring Ti)", "isotope": "49Ti", "quadrupole_coupling_size_MHz": 16.7, "highest_NQR_line_MHz": 3.45}, "Rh": {"Vzz_1e21_V_per_m2": -6.31, "asymmetry": 0.0}, "Ge": {"Vzz_1e21_V_per_m2": 7.98, "asymmetry": 0.22, "isotope": "73Ge", "quadrupole_coupling_size_MHz": 37.8, "highest_NQR_line_MHz": 6.28}}}, "structure": {"cell": {"a": 6.293, "c": 3.907}, "sites": [["Ti", "4g", 0.1629, 0.6629, 0], ["Rh", "2b", 0, 0, 0.5], ["Ge", "4h", 0.3596, 0.8596, 0.5]], "relaxed_in": "r²SCAN", "starting_structure": "a calculated one from the Alexandria database"}, "ground_state": {"method": "r²SCAN", "program": "dft", "energy_above_hull_meV_per_atom": 49, "magnetic_order": "none"}, "notes_on_the_results": {"notes": ["At Rh and Ge, a coarser mesh of k-points may change the gradient by up to a quarter, or by 0.04 × 10²¹ V/m² where it is small."]}, "run_times": {"this_property": ["r²SCAN single point with electric field gradients (10 atoms, 2,430 k-points): 18 s on 16 vCPUs (AMD EPYC).", "r²SCAN single point with electric field gradients (10 atoms, 1,176 k-points): 29 s on 4 vCPUs (AMD EPYC).", "Together these used 6.7 vCPU-minutes."]}}